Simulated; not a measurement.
{"formula": "BaSrCa14", "space_group": "Amm2", "property": "relaxed structure and formation energy", "method": {"name": "r²SCAN", "program": "dft", "known_error": "On alloys and other crystals with few anions or none in our tests, it missed measured formation enthalpies by 0.05 eV per atom and volumes by 1.5% on average. Its competing phases and elements may have used any of our builds. Put on one zero, their energies agreed within 0.13 meV per atom in nine of ten, but about one magnetic run in fifty ended in another state."}, "notes": ["A learned potential took the relaxation's first steps, and DFT finished it. No distortion of lower symmetry was looked for, except any that an order of spins or orbitals brings, so the crystal may be unstable against one.", "The hull is built from a list of measured and predicted phases of these elements, in the same method. Most of those were relaxed by a learned potential and then loosely by DFT, which in a few left the potential's cell as it was.", "The states at the Fermi level are averaged over about 0.1 eV.", "A label such as Ca1 counts that element's sites, in the structure's order.", "The formation energy is relative to bcc Ba, fcc Sr (ferromagnetic in r²SCAN, unlike the real metal; the moments lower that metal by about 8 meV per Sr atom) and fcc Ca.", "Our list of phases has no other structure of this formula, so none was compared."], "caution": "Some of these results are doubtful; see the notes after them.", "values": {"formation_energy_eV_per_atom": 0.01, "energy_above_hull_meV_per_atom": 12, "cohesive_energy_eV_per_atom": 2.05, "band_gap_eV": 0.0, "states_at_fermi_level_per_eV_per_atom": 0.94, "unenhanced_sommerfeld_coefficient_mJ_per_K2_per_mol_of_atoms": 2.21, "density_g_per_cm3": 1.8, "volume_Å3_per_atom": 45.27, "magnetic_order": "ferromagnetic", "kind_of_order_is_decided_in_this_method": true, "net_moment_μB_per_formula_unit": 1.77, "dimensions_of_bonding": 3, "is_polar": true, "nearest_neighbours_Å": {"Ca–Ca": 3.91, "Sr–Ca": 3.99, "Ba–Ca": 4.0}, "neighbours": {"Ba": "10 Ca at 4.00 to 4.09 Å and 2 Sr at 4.00 Å [anticuboctahedron]", "Sr": "10 Ca at 3.99 to 4.08 Å and 2 Ba at 4.00 Å [anticuboctahedron]", "Ca1, Ca2 and Ca6": "12 Ca at 3.91 to 4.04 Å [anticuboctahedron]", "Ca3": "11 Ca at 3.97 to 4.03 Å and 1 Sr at 4.01 Å [cuboctahedron]", "Ca4": "11 Ca at 3.94 to 4.05 Å and 1 Ba at 4.05 Å [cuboctahedron]", "Ca5": "2 Sr at 3.99 and 4.02 Å, 8 Ca at 4.00 to 4.06 Å and 2 Ba at 4.00 and 4.02 Å [anticuboctahedron]", "Ca7": "10 Ca at 3.91 to 4.06 Å, 1 Sr at 4.08 Å and 1 Ba at 4.09 Å [cuboctahedron]"}, "lowest_mixture_of_other_formulas": [{"formula": "Ca", "share_of_atoms": 0.875}, {"formula": "Ba13Sr2", "space_group": "P-1", "share_of_atoms": 0.072, "formation_energy_eV_per_atom": -0.022, "structure_is_from": "Alexandria"}, {"formula": "Sr", "share_of_atoms": 0.053}], "energy_above_that_mixture_meV_per_atom": 12}, "structure": {"cell": {"a": 13.035, "b": 8.002, "c": 13.886}, "sites": [["Ba", "2a", 0, 0, 0], ["Sr", "2a", 0, 0, 0.4997], ["Ca", "2b", 0.5, 0, 0.3318], ["Ca", "2b", 0.5, 0, 0.8311], ["Ca", "4c", 0.2505, 0, 0.6677], ["Ca", "4c", 0.2533, 0, 0.1683], ["Ca", "4d", 0, 0.2503, 0.751], ["Ca", "4e", 0.5, 0.2489, 0.5839], ["Ca", "8f", 0.2577, 0.2488, 0.4151]], "relaxed_in": "r²SCAN", "before_relaxation": {"source": "a calculated one from the Alexandria database", "space_group": "Amm2", "cell": {"a": 12.993, "b": 7.883, "c": 13.701}, "sites": [["Ba", "2a", 0, 0, 0], ["Sr", "2a", 0, 0, 0.4994], ["Ca", "2b", 0.5, 0, 0.3314], ["Ca", "2b", 0.5, 0, 0.831], ["Ca", "4c", 0.2511, 0, 0.6672], ["Ca", "4c", 0.2534, 0, 0.168], ["Ca", "4d", 0, 0.2499, 0.7501], ["Ca", "4e", 0.5, 0.2494, 0.5828], ["Ca", "8f", 0.257, 0.249, 0.4147]]}}, "notes_on_the_results": {"notes": ["The relaxed crystal is itself among the listed phases, one from Alexandria.", "DFT often gives a metal weak moments that the real one lacks, so this one's may not be real."]}, "run_times": {"relaxation_and_ground_state": ["The learned potential PET-MAD, first guess at the structure, which DFT may not use (16 atoms): 13 s on 4 vCPUs (AMD EPYC).", "r²SCAN single point, 2 runs (16 atoms): 23 s (48 k-points, light settings) and 2.5 min (18 k-points, spin-polarised) on 4 vCPUs (AMD EPYC).", "r²SCAN single point, 7 runs (16 atoms, 48 k-points, spin-polarised, light settings): 36 to 94 s each on 16 vCPUs (AMD EPYC), summing to 6.5 min.", "r²SCAN relaxation, 6 runs (16 atoms): from 40 s (75 k-points, 6 steps) to 5.2 min (320 k-points, spin-polarised, 3 steps) on 16 vCPUs (AMD EPYC), summing to 15 min.", "r²SCAN single point with band energies (16 atoms, 320 k-points, bands at 83 k-points, spin-polarised): 3.8 min on 16 vCPUs (AMD EPYC).", "Together these used 6.9 vCPU-hours."]}}